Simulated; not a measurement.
{"step": "Ni(CH2CHCH2)(Cp)* → Ni(Cp)* + CH2CHCH2*", "abbreviations": {"Cp": "cyclopentadienyl, C5H5"}, "face": "NiSi(111)", "about": "Part of a network of reactions for the thermal atomic layer deposition of NiSi on itself. The slab was cut from the crystal at rev-vdW-DF2's lattice (a = 5.156, b = 3.364, c = 5.600 Å), and is 8.2 Å thick, with its lowest 57% of atoms held and Ni and Si outermost. In rev-vdW-DF2 it had the lowest surface energy, by only 1 to 3%, of 39 endings of 9 low-index faces that aren't polar, each in its smallest cell, at chemical potentials midway between those of the film's equilibria with its two neighbouring solids. In rev-vdW-DF2's tests of this slab with Cl, CO and an adatom, a finer k-mesh than the energies' moved an energy of adsorption by up to 0.01 eV (0.8%), a wider cell (where the site was the same) by 0.009 eV (0.7%), and more held layers by 0.03 eV (2.3%), where the percentages are of those energies' mean size.", "method": "Plane-wave PAW DFT in our DFT code. rev-vdW-DF2 made the structures and vibrations, from starts that learned potentials proposed, and r²SCAN+rVV10, optB88-vdW and RPBE are single points on those structures. optB88-vdW is close kin to rev-vdW-DF2, so their agreement shows little, and RPBE has no dispersion, so it binds large fragments too weakly. A star marks what is adsorbed. Each fragment is alone in its cell on a clean face, where a film that grows is crowded and rough. Energies are electronic, with no zero-point energy unless they say so. The slab is Ni42Si48, with its lowest 51 atoms held, in a cell of 1.16 nm² by 27.5 Å, with a dipole correction. Its k-mesh is 2×2 shifted for structures and 3×3 shifted for energies, which are extrapolated from a Gaussian smearing of 0.2 eV. Each energy had a search for lower electronic states. rev-vdW-DF2's also tested for a magnet, and the other methods have spin only where it found one. Wavenumbers are with the slab held still, so by the reduced mass the stretch of a bond to one of its atoms is too low, by up to about half where that atom is much the lighter. Reactants and products are each at their lowest found, and apart, from runs that aren't among those timed here. For a metal complex that any cycle doses, a whole silane, H2, O2, O3 and N2O, that is only among the forms in which it lands from the gas. Free molecules and solids were relaxed in rev-vdW-DF2 too, in cells and meshes of their own, and each method has one cutoff for them and the slab. Atoms count as bonded within 1.22 times the sum of their covalent radii plus 0.1 Å, and hollows of different stacking aren't told apart.", "search": "The learned potential PET-MAD began 32 scans, and refined the lowest, which it also tried at 24 other places. Another learned potential climbed from 32 copies of the lowest tops. A second search began from a low pose of Ni(CH2CHCH2)(Cp)* that DFT had relaxed. DFT tried 5 of the lowest paths, and a lower one may exist. Moves between sites and conformers are taken to be faster than the step. One calculator jumped between all these structures, which is the likely cause of any warning on its trajectory's energy.", "known_errors": ["Against 15 barriers of small molecules on Ru, Rh, Ir and NiAl, derived from measurements (three are those of functionals that match molecular beams, one of them RPBE), the mean absolute error was 0.41 eV (46% of the mean size) in rev-vdW-DF2, 0.50 (55%) in r²SCAN+rVV10, 0.35 (39%) in optB88-vdW and 0.16 (18%) in RPBE. On average rev-vdW-DF2 put the 7 from the gas 0.56 eV (77%) too low, the 5 splittings on the surface 0.29 eV (31%) too low and the 3 recombinations 0.28 eV (22%) too high. In rev-vdW-DF2, 29 differences between them of over 0.2 eV (0.87 on average) were 58% off, and 86% had the right sign. So rev-vdW-DF2 missed our pass mark (0.2 eV and 25%, with differences under 50% off and 85% right in sign). RPBE met it. Trends between faces are barely tested. No measured case had a halogen, a precursor or a large ligand, or was on Mo or a silicide.", "In all 26 whole reactions that were checked against tabulated enthalpies (of metal halides, carbonyls and RuO₄), all four methods put the way from the gaseous precursor to the film too far uphill, by a mean 1.6 to 1.9 eV a molecule (47% to 57% of the mean size). Their spread doesn't show this error, and how it's shared among the steps is unknown.", "A random 162 steps were searched again on PET-MAD alone, about three times as hard and from another seed. In rev-vdW-DF2 its top was over 0.1 eV lower (about 14% of a typical barrier) in 24, and that much higher in 11. Only 10 of the lower ones were converged saddles that lead to the products, and those were at most 0.5 eV lower.", "As a test of the program alone, VASP made r²SCAN+rVV10 single points on the same structures for 1099 steps of smaller fragments without spin. Its barriers differed from our DFT code's by a mean 0.004 eV (0.6% of their mean size), and by at most 0.03."], "outcome": "The top is a saddle that was converged on DFT's forces, with a negative curvature along its mode. DFT relaxations from its two sides gave the structures before and after it. Those could stop at 0.05 eV/Å, so either may be a shelf and no true minimum.", "top_above_the_reactants_eV": {"rev-vdW-DF2": 0.48, "r²SCAN+rVV10": 0.49, "optB88-vdW": 0.48, "RPBE": 0.43, "range": "0.06 eV, 13% of their mean size (0.01 eV without RPBE)"}, "top_above_the_free_molecule_eV": {"rev-vdW-DF2": -1.44, "r²SCAN+rVV10": -1.66, "optB88-vdW": -1.56, "RPBE": -0.14, "range": "1.52 eV, 127% of their mean size (0.22 eV without RPBE)", "signs": "agree"}, "reaction_energy_eV": {"rev-vdW-DF2": -2.65, "r²SCAN+rVV10": -2.92, "optB88-vdW": -2.53, "RPBE": -2.44, "range": "0.48 eV, 18% of their mean size (0.39 eV without RPBE)", "signs": "agree"}, "rates": {"about": "By transition-state theory, at kT/h over the highest in free energy of the top and the two sides, with no tunnelling, diffusion or count of equivalent paths. Where two fragments meet, a constant is per site, and is to be multiplied by both coverages. The adsorbate's atoms vibrate harmonically on a rigid slab, with imaginary modes and those under 50 cm⁻¹ raised to that, which understates the entropy of what is loosely bound.", "°C": [200, 300, 400], "forward": {"rev-vdW-DF2_zero_point_change_to_the_top_eV": -0.04, "rev-vdW-DF2_prefactor_over_the_top_at_300_°C_per_s": "3.2e+13", "log10_rate_constant_per_s": {"rev-vdW-DF2": [8.7, 9.6, 10.2], "r²SCAN+rVV10": [8.6, 9.5, 10.2], "optB88-vdW": [8.7, 9.6, 10.2], "RPBE": [9.2, 10.0, 10.6], "range": [0.6, 0.5, 0.4], "range_without_RPBE": [0.1, 0.1, 0.0]}}, "backward": {"rev-vdW-DF2_zero_point_change_to_the_top_eV": -0.05, "rev-vdW-DF2_prefactor_over_the_top_at_300_°C_per_s": "1.3e+14", "log10_rate_constant_per_s": {"rev-vdW-DF2": [-18.9, -13.0, -8.9], "r²SCAN+rVV10": [-21.8, -15.5, -11.0], "optB88-vdW": [-17.5, -11.9, -8.0], "RPBE": [-16.1, -10.7, -6.9], "range": [5.7, 4.8, 4.1], "range_without_RPBE": [4.3, 3.6, 3.0]}}, "from_the_gas": {"about": "Of an ideal gas that is trapped at every collision, and then either leaves or takes this step, on 15 sites a nm².", "collisions_per_site_and_s_at_10_Pa": [6300.0, 5700.0, 5300.0], "log10_chance_per_collision": {"rev-vdW-DF2": [0.0, 0.0, 0.0], "r²SCAN+rVV10": [0.0, 0.0, 0.0], "optB88-vdW": [0.0, 0.0, 0.0], "RPBE": [-3.9, -4.0, -4.0], "range": [3.9, 4.0, 4.0], "range_without_RPBE": [0.0, 0.0, 0.0]}}}, "in_rev-vdW-DF2": {"apart": {"Ni(CH2CHCH2)(Cp)*": "Ni to 1 Si; C to 1 Si", "Ni(Cp)*": "Ni to 1 Ni and 3 Si", "CH2CHCH2*": "C to 1 Si (×3)"}, "along_the_path": {"before": {"eV_against_the_top_on_the_structures_mesh": -0.47, "parting_Ni1–C7_Å": 2.02, "bonded": "Ni to 1 Si; C to 1 Si"}, "top": {"eV_against_the_top_on_the_structures_mesh": 0.0, "parting_Ni1–C7_Å": 2.86, "bonded": "Ni to 1 Ni and 1 Si; C to 1 Si"}, "after": {"eV_against_the_top_on_the_structures_mesh": -1.08, "parting_Ni1–C7_Å": 4.9, "bonded": "Ni to 2 Ni and 2 Si; C to 1 Si; C to 1 Ni (×2)"}}, "at_the_top": {"bonds_to_the_slab_Å": {"Ni1–Si(s)": [2.24], "Ni1–Ni(s)": [2.5], "C2–Si(s)": [1.91]}, "own_bonds_Å": {"C2–C5": 1.49, "C5–C7": 1.35, "Ni1–C10": 2.14, "Ni1–C12": 2.28, "C10–C12": 1.42, "Ni1–C14": 2.27, "C12–C14": 1.42, "Ni1–C16": 2.15, "C14–C16": 1.42, "Ni1–C18": 2.04, "C10–C18": 1.44, "C16–C18": 1.44}, "bader_charge_e": -0.64, "bader_charges_e": {"Ni1": 0.23, "C2": -0.64, "C5": -0.03, "C7": -0.08, "C10": -0.1, "C12": -0.08, "C14": -0.1, "C16": -0.1, "C18": -0.12}, "work_function_eV": {"clean": 4.92, "with_it": 4.1}, "d_band_centre_of_the_bonded_atoms_when_clean_eV": -2.02, "largest_move_of_a_slab_atom_Å": 0.23, "wavenumbers_cm-1": "91i 42 64 73 93 117 122 133 161 181 207 223 239 332 414 509 557 558 592 705 761 777 799 807 810 859 878 882 917 952 983 1000 1029 1039 1044 1092 1110 1194 1242 1291 1313 1323 1366 1396 1402 1419 1592 2901 2938 3045 3055 3079 3130 3139 3139 3146 3154", "structure_Å": "Ni1 0.00 0.00 1.88; C2 -1.68 -3.29 1.87; H3 -1.87 -4.33 2.17; H4 -2.66 -2.78 1.89; C5 -0.75 -2.65 2.85; H6 -1.25 -2.22 3.73; C7 0.60 -2.64 2.81; H8 1.16 -3.08 1.99; H9 1.18 -2.24 3.64; C10 -1.15 0.88 3.45; H11 -2.23 0.78 3.54; C12 -0.16 0.15 4.15; H13 -0.34 -0.64 4.87; C14 1.13 0.61 3.75; H15 2.09 0.23 4.09; C16 0.95 1.67 2.83; H17 1.74 2.29 2.40; C18 -0.47 1.85 2.63; H19 -0.95 2.63 2.04; Si(s) -1.11 0.07 -0.07; Ni(s) 1.17 0.73 -0.20; Si(s) -1.14 -3.32 0.03"}}, "run_times": ["a search for a fragment's poses with the learned potential PET-MAD (109 atoms): 1,691 s on 16 vCPUs (AMD EPYC).", "a search for a step's saddles with the learned potential PET-MAD, 2 runs (109 atoms): 2,859 to 3,568 s each on 16 vCPUs (AMD EPYC, Intel Xeon).", "rev-vdW-DF2 search for a saddle and its ends in our DFT code, with the learned potential PET-MAD choosing the steps, 2 runs (109 atoms): 2,434 to 2,913 s each on 16 vCPUs (AMD EPYC, Intel Xeon).", "rev-vdW-DF2 relaxation of a slab in our DFT code (90 atoms): 40 s on 16 vCPUs (AMD EPYC).", "rev-vdW-DF2 single point on a slab in our DFT code, with a search for lower electronic states, 2 runs (90 atoms): 25 to 306 s each on 16 vCPUs (AMD EPYC).", "r²SCAN+rVV10 single point on a slab in our DFT code, with a search for lower electronic states, 2 runs (90 to 109 atoms): 171 to 184 s each on 16 vCPUs (AMD EPYC).", "optB88-vdW single point on a slab in our DFT code, with a search for lower electronic states, 2 runs (90 to 109 atoms): 38 to 67 s each on 16 vCPUs (AMD EPYC).", "RPBE single point on a slab in our DFT code, with a search for lower electronic states, 2 runs (90 to 109 atoms): 40 to 105 s each on 16 vCPUs (AMD EPYC).", "searches for saddles and their ends with a learned potential, and not DFT (109 atoms): 25 s on one shared H100.", "rev-vdW-DF2 single point on a slab in our DFT code, with a search for lower electronic states (109 atoms): 323 s on 32 vCPUs (Intel Xeon).", "rev-vdW-DF2 force constants of an adsorbate by finite differences in our DFT code, 4 runs (109 atoms): 666 to 3,035 s each on 16 vCPUs (AMD EPYC, Intel Xeon)."]}